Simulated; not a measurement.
{"formula": "Au2In2Sn", "space_group": "Cmcm", "property": "band gap", "method": {"name": "HSE06, without phonons or spin–orbit coupling", "program": "dft", "known_error": "In our tests HSE06 closed several narrow gaps, of up to 0.3 eV, and an optical one of 0.75 eV. A zero can also be false where the real crystal has a lower symmetry."}, "structure": {"cell": {"a": 4.742, "b": 21.569, "c": 4.761}, "sites": [["Au", "4c", 0, 0.0348, 0.25], ["Au", "4c", 0, 0.3233, 0.25], ["In", "4c", 0, 0.7497, 0.25], ["In", "4c", 0, 0.8992, 0.25], ["Sn", "4c", 0, 0.5998, 0.25]], "relaxed_in": "r²SCAN", "starting_structure": "a calculated one from the Alexandria database"}, "values": {"band_gap_eV": 0.0, "band_gap_with_spin_orbit_eV": null}, "ground_state": {"method": "r²SCAN", "program": "dft", "energy_above_hull_meV_per_atom": 32, "band_gap_eV": 0.0, "band_gap_with_spin_orbit_eV": 0.0, "magnetic_order": "none"}, "notes_on_the_results": {"notes": ["HSE06 with spin–orbit coupling wasn't run, since so plain a metal would have no gap with it either.", "The remaining notes are on the crystal's structure and ground state.", "The crystal's relaxation began in space group P2_1/m with 10 atoms in the primitive cell, and ended within 0.03 Å of the higher symmetry of space group Cmcm."]}, "run_times": {"this_property": ["HSE06 single point with band energies (10 atoms, 60 k-points, bands at 14 k-points): 38 s on 16 vCPUs (AMD EPYC)."]}}